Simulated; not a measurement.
{"formula": "Ti2FeIr2CuAl2", "space_group": "P-4m2", "property": "relaxed structure and formation energy", "method": {"name": "r²SCAN", "program": "dft", "known_error": "On magnetic metals in our tests, it missed measured formation enthalpies by 0.08 eV per atom and volumes by 2% on average. Its competing phases and elements may have used any of our builds. Put on one zero, their energies agreed within 0.13 meV per atom in nine of ten, but about one magnetic run in fifty ended in another state."}, "notes": ["A learned potential took the relaxation's first steps, and DFT finished it. No distortion of lower symmetry was looked for, except any that an order of spins or orbitals brings, so the crystal may be unstable against one.", "The values with spin–orbit coupling rest on a further run, with no atom moved and the spins started along c. All the others leave it out.", "The hull is built from a list of measured and predicted phases of these elements, in the same method. Most of those were relaxed by a learned potential and then loosely by DFT, which in a few left the potential's cell as it was.", "In our tests the cohesive energies of 22 transition metals missed by 0.4 eV per atom on average, and a compound carries its elements' errors in proportion.", "The states at the Fermi level are averaged over about 0.1 eV.", "A label such as Ir1 counts that element's sites, in the structure's order.", "Our list of phases has no other structure of this formula, so none was compared.", "r²SCAN puts the magnetic metals Cr, Fe and Co too low in energy beside many of their compounds, so one that has been made can seem unstable, most of all where that element is among its competing phases. In our tests, the formation energies of CoSb, Co₂P, Zr₂Co, HfCo₂, FeGe, FeSi and Cr₃Si lay about 0.1 to 0.2 eV per atom above measured ones, but those of Pt's alloys with Cr or Fe (CrPt₃, FePt, FePt₃ and Fe₃Pt) lay about as far below.", "r²SCAN can give a metal moments that are too large, or that the real one lacks, and can choose the wrong order."], "values": {"formation_energy_eV_per_atom": -0.757, "energy_above_hull_meV_per_atom": 2, "cohesive_energy_eV_per_atom": 5.68, "band_gap_eV": 0.0, "states_at_fermi_level_per_eV_per_atom": 0.47, "unenhanced_sommerfeld_coefficient_mJ_per_K2_per_mol_of_atoms": 1.11, "density_g_per_cm3": 9.91, "volume_Å3_per_atom": 13.69, "magnetic_order": "antiferromagnetic", "kind_of_order_is_decided_in_this_method": true, "net_moment_μB_per_formula_unit": 0.0, "formation_energy_with_spin_orbit_eV_per_atom": -0.751, "band_gap_with_spin_orbit_eV": 0.0, "states_at_fermi_level_with_spin_orbit_per_eV_per_atom": 0.48, "dimensions_of_bonding": 3, "is_polar": false, "nearest_neighbours_Å": {"Ti–Fe": 2.59, "Ti–Ir": 2.59, "Cu–Al": 2.61, "Fe–Al": 2.61, "Ir–Al": 2.61}, "neighbours": {"Ti": "2 Fe at 2.59 Å, 4 Ir (2 at 2.59 and 2 at 2.64 Å), 2 Cu at 2.64 Å and 6 Al (1 at 2.98, 4 at 3.01 and 1 at 3.08 Å)", "Fe": "4 Ti at 2.59 Å, 4 Al at 2.61 Å and 6 Ir (4 at 3.01 and 2 at 3.03 Å)", "Ir1": "4 Ti at 2.59 Å, 4 Al at 2.61 Å, 4 Fe at 3.01 Å and 2 Cu at 3.03 Å", "Ir2": "4 Al at 2.61 Å, 4 Ti at 2.64 Å, 4 Cu at 3.01 Å and 2 Fe at 3.03 Å", "Cu": "4 Al at 2.61 Å, 4 Ti at 2.64 Å and 6 Ir (4 at 3.01 and 2 at 3.03 Å)", "Al": "2 Fe at 2.61 Å, 4 Ir at 2.61 Å, 2 Cu at 2.61 Å and 6 Ti (1 at 2.98, 4 at 3.01 and 1 at 3.08 Å)"}, "lowest_mixture_of_other_formulas": [{"formula": "TiFeIrAl", "space_group": "F-43m", "share_of_atoms": 0.5, "formation_energy_eV_per_atom": -0.789, "structure_is_from": "Alexandria"}, {"formula": "Ti13Ir8Al9", "space_group": "R3m", "share_of_atoms": 0.208, "formation_energy_eV_per_atom": -0.921, "structure_is_by_analogy": true}, {"formula": "Ir2TiAl", "space_group": "I4/mmm", "share_of_atoms": 0.139, "formation_energy_eV_per_atom": -1.078, "structure_is_from": "OQMD"}, {"formula": "Cu5Al", "space_group": "P-62m", "share_of_atoms": 0.117, "formation_energy_eV_per_atom": -0.137, "structure_is_from": "Alexandria"}, {"formula": "Cu10Al3", "space_group": "P6_3/m", "share_of_atoms": 0.036, "formation_energy_eV_per_atom": -0.188, "structure_is_by_analogy": true}], "energy_above_that_mixture_meV_per_atom": 2}, "structure": {"cell": {"a": 4.251, "c": 6.061}, "sites": [["Ti", "2g", 0, 0.5, 0.2428], ["Fe", "1a", 0, 0, 0], ["Ir", "1b", 0.5, 0.5, 0], ["Ir", "1d", 0, 0, 0.5], ["Cu", "1c", 0.5, 0.5, 0.5], ["Al", "2g", 0, 0.5, 0.7508]], "relaxed_in": "r²SCAN", "before_relaxation": {"source": "a calculated one from the Open Quantum Materials Database", "space_group": "P-4m2", "cell": {"a": 4.26, "c": 6.061}, "sites": [["Ti", "2g", 0, 0.5, 0.2442], ["Fe", "1a", 0, 0, 0], ["Ir", "1b", 0.5, 0.5, 0], ["Ir", "1d", 0, 0, 0.5], ["Cu", "1c", 0.5, 0.5, 0.5], ["Al", "2g", 0, 0.5, 0.7486]]}}, "notes_on_the_results": {"notes": ["The formation energy is relative to ω-Ti (lower in r²SCAN than its usual form), ferromagnetic bcc Fe, fcc Ir, fcc Cu and fcc Al."]}, "run_times": {"relaxation_and_ground_state": ["The learned potential PET-OMat, first guess at the structure, which DFT may not use (8 atoms): 12 s on 4 vCPUs (AMD EPYC).", "r²SCAN single point, 11 runs: from 10 s (8 atoms, 96 k-points, spin-polarised) to 57 s (8 atoms, 768 k-points, spin-polarised) on 4 vCPUs (AMD EPYC), summing to 6.0 min.", "r²SCAN single point, 7 runs (spin-polarised): from 13 s (16 atoms, 200 k-points, light settings) to 38 s (16 atoms, 392 k-points) on 16 vCPUs (AMD EPYC), summing to 3.1 min.", "r²SCAN relaxation, 10 runs (spin-polarised): from 16 s (8 atoms, 384 k-points, 5 steps) to 91 s (16 atoms, 180 k-points, 6 steps) on 16 vCPUs (AMD EPYC), summing to 6.7 min.", "r²SCAN relaxation (8 atoms, 360 k-points, 5 steps): 19 s on 4 vCPUs (AMD EPYC).", "r²SCAN single point, 3 runs (8 atoms, spin-polarised, light settings): from 47 s (392 k-points) to 73 s (512 k-points) on 4 vCPUs (AMD EPYC), summing to 3.0 min.", "r²SCAN single point with band energies (16 atoms, 392 k-points, bands at 113 k-points, spin-polarised): 45 s on 16 vCPUs (AMD EPYC).", "r²SCAN single point with density of states (16 atoms, 5×5×5 k-mesh, 10×10×10 k-mesh for the density of states, spin-polarised): 29 s on 16 vCPUs (AMD EPYC).", "r²SCAN+SOC single point with density of states (16 atoms, 5×5×5 k-mesh, 10×10×10 k-mesh for the density of states): 61 s on 16 vCPUs (AMD EPYC).", "Together these used 3.8 vCPU-hours."]}}